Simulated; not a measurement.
{"formula": "LaNi4ZnGa2", "space_group": "R-3m", "property": "electric field gradients and quadrupole couplings", "method": {"name": "r²SCAN", "program": "our DFT code", "known_error": "In our tests on 74 crystals, 83 quadrupole couplings of various elements lay typically 10% from the measured ones, and within 25% four times in five, though small ones can be far off."}, "notes": ["The gradients are for atoms at rest. Vzz is the tensor's principal value of largest size. A coupling is the size of eQVzz/h, for the isotope's tabulated quadrupole moment Q (Stone, IAEA, INDC(NDS)-0833, 2021). A site's number counts its element's sites in the structure's order."], "caution": "Some of these results are doubtful; see the notes after them.", "structure": {"cell": {"a": 4.021, "c": 25.558}, "sites": [["La", "3a", 0, 0, 0], ["Ni", "6c", 0, 0, 0.1333], ["Ni", "6c", 0, 0, 0.4084], ["Zn", "3b", 0, 0, 0.5], ["Ga", "6c", 0, 0, 0.2348]], "relaxed_in": "r²SCAN", "starting_structure": "a calculated one from the Alexandria database"}, "values": {"sites": {"La": {"Vzz_1e21_V_per_m2": -16.5, "asymmetry": 0.0, "isotope": "139La", "quadrupole_coupling_size_MHz": 82.2, "highest_NQR_line_MHz": 17.6}, "Ni1": {"Vzz_1e21_V_per_m2": 0.81, "asymmetry": 0.0, "isotope": "61Ni", "quadrupole_coupling_size_MHz": 3.17, "highest_NQR_line_MHz": 1.58}, "Ni2": {"Vzz_1e21_V_per_m2": -1.09, "asymmetry": 0.0, "isotope": "61Ni", "quadrupole_coupling_size_MHz": 4.27, "highest_NQR_line_MHz": 2.13}, "Zn": {"Vzz_1e21_V_per_m2": 0.26, "asymmetry": 0.0, "isotope": "67Zn", "quadrupole_coupling_size_MHz": 0.774, "highest_NQR_line_MHz": 0.232}, "Ga": {"Vzz_1e21_V_per_m2": 5.8, "asymmetry": 0.0, "Vzz_axis": "along c (towards a neighbouring Ni)", "isotope": "69Ga", "quadrupole_coupling_size_MHz": 24.0, "highest_NQR_line_MHz": 12.0}}}, "ground_state": {"method": "r²SCAN", "program": "our DFT code", "energy_above_hull_meV_per_atom": 59, "magnetic_order": "none"}, "notes_on_the_results": {"notes": ["By Löwdin's projections, Ga's p orbital along the axis of Vzz holds 0.88 electrons, and the two across it 0.95 each on average. These counts move charge from anions to cations, so they compare only between sites with like neighbours, and to about 0.03 electron. In our tests an imbalance of under 0.2 electron followed the gradient poorly.", "The gradient at Ni1 and Ni2 is less sure than the known error says. In our repeats of gradients over 0.3 × 10²¹ V/m² that passed our other checks, our DFT code's and VASP's sizes differed by over a quarter at 17 of 48 sites of Ni and 12 of 44 of Ir, against 4% of all others.", "At La, Ni1, Ni2 and Zn, a coarser mesh of k-points may change the gradient by up to a quarter, or by 0.04 × 10²¹ V/m² where it is small."]}, "run_times": {"this_property": ["Our DFT code, r²SCAN single point with electric field gradients, 2 runs (8 atoms): 15 s (2,000 k-points) and 25 s (3,200 k-points) on 16 vCPUs (AMD EPYC).", "Our DFT code, r²SCAN single point (8 atoms, 800 k-points): 35 s on 4 vCPUs (AMD EPYC).", "Together these used 13 vCPU-minutes."]}}